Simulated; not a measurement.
{"step": "Ru(EtCp)(dmpd)* + H* → Ru(EtCp)* + Hdmpd*", "covered_by": "H*, 8 in the cell, or 5.0 a nm²", "abbreviations": {"dmpd": "2,4-dimethylpentadienyl, C7H11", "Hdmpd": "2,4-dimethyl-1,3-pentadiene, C7H12", "EtCp": "ethylcyclopentadienyl, C7H9"}, "face": "Ru(0001)", "about": "Part of a network of reactions for the thermal atomic layer deposition of Ru on itself. The slab was cut from the crystal at rev-vdW-DF2's lattice (a = 2.711, c = 4.276 Å), and is 6.4 Å thick, with its lowest 50% of atoms held. In rev-vdW-DF2's tests of this slab with Cl, CO and an adatom, a finer k-mesh than the energies' moved an energy of adsorption by up to 0.01 eV (0.5%), a wider cell (where the site was the same) by 0.01 eV (0.6%), and more held layers by 0.07 eV (3.3%), where the percentages are of those energies' mean size.", "method": "Plane-wave PAW DFT in our DFT code. rev-vdW-DF2 made the structures and vibrations, from starts that learned potentials proposed, and r²SCAN+rVV10, optB88-vdW and RPBE are single points on those structures. optB88-vdW is close kin to rev-vdW-DF2, so their agreement shows little. RPBE has no dispersion, so it binds large fragments too weakly, to the slab and to each other. A star marks what is adsorbed. Energies are electronic, with no zero-point energy unless they say so. PET-MAD ran with D3 dispersion. The slab is Ru100, with its lowest 50 atoms held, in a cell of 1.59 nm² by 27.5 Å, with a dipole correction. Its k-mesh is 2×2 shifted for structures and 3×3 shifted for energies, which are extrapolated from a Gaussian smearing of 0.2 eV. Each energy had a search for lower electronic states. rev-vdW-DF2's also tested for a magnet, and the other methods have spin only where it found one. In a bond or a structure the slab's atoms are marked (s) and the layer's (l), and z is from the slab's highest atom under the layer alone. Atoms count as bonded within 1.22 times the sum of their covalent radii plus 0.1 Å, and hollows of different stacking aren't told apart. Wavenumbers are with the slab held still, so by the reduced mass the stretch of a bond to one of its atoms is too low, by up to about half where that atom is much the lighter. The layer is held still too, so the stretch of a heavy atom's bond to one of its light atoms can be several times too low. The layer's copies are spectators, and whatever the equation names is added to them. Every structure has that same count, which stay whole on the slab but are arranged anew, and its energy is taken against the layer alone, as its own search arranged it, which needn't be the lowest way. What is added can squeeze the spectators into the rest of a small cell, which can cost more than on a wide face at this coverage. Only a metal atom that is added, bare or in a complex, may bond to spectators, and not if one of its ligands is their like. Any other bond to one counts as another species, and so as another step. Whether such a layer would form, or last at a process's temperature, isn't tested here. Each reactant and product is at its lowest found, in a cell of its own with the whole layer. But Ru(EtCp)(dmpd)* was sought by landing the free molecule, so a lower form may lie behind a barrier. A path may pass through such a form, and the values still count from the given one.", "the_layer_alone_in_rev-vdW-DF2": {"copies_by_their_bonds": {"H to 3 Ru": 8}}, "search": "The learned potential PET-MAD began 64 scans, and refined the lowest. DFT tried 2 of its lowest paths, and a lower one may exist. Moves between sites, of the spectators too, are taken to be faster than the step.", "known_errors": ["Against 15 barriers of small molecules on Ru, Rh, Ir and NiAl, derived from measurements (three are those of functionals that match molecular beams, one of them RPBE), the mean absolute error was 0.41 eV (46% of the mean size) in rev-vdW-DF2, 0.50 (55%) in r²SCAN+rVV10, 0.35 (39%) in optB88-vdW and 0.16 (18%) in RPBE. On average rev-vdW-DF2 put the 7 from the gas 0.56 eV (77%) too low, the 5 splittings on the surface 0.29 eV (31%) too low and the 3 recombinations 0.28 eV (22%) too high. In rev-vdW-DF2, 29 differences between them of over 0.2 eV (0.87 on average) were 58% off, and 86% had the right sign. So rev-vdW-DF2 missed our pass mark (0.2 eV and 25%, with differences under 50% off and 85% right in sign). RPBE met it. Trends between faces are barely tested. No measured case had a halogen, a precursor or a large ligand, or was on Mo or a silicide.", "In all 26 whole reactions that were checked against tabulated enthalpies (of metal halides, carbonyls and RuO₄), all four methods put the way from the gaseous precursor to the film too far uphill, by a mean 1.6 to 1.9 eV a molecule (47% to 57% of the mean size). Their spread doesn't show this error, and how it's shared among the steps is unknown.", "That check is of clean faces. Among spectators only two values were checked, water's binding among O on Ru and CO's barrier to burning among O on Rh (with 0.44 of a layer, against the measured 0.5), and the mean absolute error was 0.18 eV (20% of the mean size) in rev-vdW-DF2, 0.33 (37%) in r²SCAN+rVV10, 0.18 (21%) in optB88-vdW and 0.27 (30%) in RPBE. These are too few for a pass.", "A lower arrangement may exist. A fragment that is no step's reactant has seldom had such a start.", "Of 161 random states and tops on covered faces, a search twice as long from another seed found one lower by over 0.1 eV for 29 (18%), by 1.12 eV at most, and only a higher one for 25. It found one for 1 of the 2 that had none.", "In 14 random cases with no spin in the narrower cells, VASP's r²SCAN+rVV10 gave the saddles' heights over their two ends within 0.008 eV of this program's on average (1.0% of their mean size), and 0.04 eV at worst."], "outcome": "The top is a saddle that was converged on DFT's forces, with a negative curvature along its mode. DFT relaxations from its two sides gave the structures before and after it. Those could stop at 0.05 eV/Å, so either may be a shelf and no true minimum. It's the highest point of a path of several stages, not all of which DFT followed.", "top_above_the_reactants_eV": {"covered": {"r²SCAN+rVV10": 1.29, "optB88-vdW": 1.16, "RPBE": 1.65}}, "rates": {"about": "By transition-state theory, at kT/h over the highest in free energy of the top and the two sides, with no tunnelling, diffusion or count of equivalent paths. Where two fragments meet, a constant is per site, and is to be multiplied by both coverages. The adsorbate's atoms vibrate harmonically on a rigid slab, with imaginary modes and those under 50 cm⁻¹ raised to that, which understates the entropy of what is loosely bound. They leave out the layer's own vibrations and the entropy of its arrangements. The products apart have no energy here, so no rise to them is counted.", "°C": [200, 300, 400], "forward": {"rev-vdW-DF2_zero_point_change_to_the_top_eV": -0.01, "rev-vdW-DF2_prefactor_over_the_top_at_300_°C_per_s": "8.0e+12", "log10_rate_constant_per_s": {"rev-vdW-DF2": [0.1, 2.4, 4.0], "r²SCAN+rVV10": [-0.8, 1.6, 3.3], "optB88-vdW": [0.6, 2.8, 4.3], "RPBE": [-4.6, -1.5, 0.7], "range": [5.2, 4.3, 3.6], "range_without_RPBE": [1.4, 1.2, 1.0]}}}, "in_rev-vdW-DF2": {"apart": {"Ru(EtCp)(dmpd)*": "C to 1 Ru (×2); C to 2 Ru; H to 1 Ru", "H*": "H to 3 Ru"}, "along_the_path": {"before": {"eV_against_the_top_on_the_structures_mesh": -0.5, "parting_Ru1–C12_Å": 2.21, "forming_C2–H36_Å": 2.22, "bonded": "Ru to 1 Ru; C to 1 Ru; H to 1 Ru (×3)"}, "top": {"eV_against_the_top_on_the_structures_mesh": 0.0, "parting_Ru1–C12_Å": 2.19, "forming_C2–H36_Å": 1.38, "bonded": "Ru to 2 Ru; C to 1 Ru; H to 1 Ru (×2)"}, "after": {"eV_against_the_top_on_the_structures_mesh": -1.0, "parting_Ru1–C12_Å": 2.27, "forming_C2–H36_Å": 1.1, "bonded": "Ru to 3 Ru; C to 1 Ru; H to 1 Ru"}}, "at_the_top": {"bonds_to_the_slab_Å": {"Ru1–Ru(s)": [2.8, 3.14], "C13–Ru(s)": [2.31], "H15–Ru(s)": [1.92], "H29–Ru(s)": [1.97]}, "own_bonds_Å": {"Ru1–C2": 2.31, "C2–C5": 1.51, "C5–C6": 1.5, "C5–C10": 1.34, "Ru1–C12": 2.19, "C10–C12": 1.48, "Ru1–C13": 2.21, "C12–C13": 1.44, "C13–H15": 1.15, "C12–C16": 1.51, "C20–C24": 1.52, "Ru1–C27": 2.27, "C24–C27": 1.5, "Ru1–C28": 2.26, "C27–C28": 1.44, "Ru1–C30": 2.26, "C28–C30": 1.45, "Ru1–C32": 2.28, "C30–C32": 1.42, "Ru1–C34": 2.24, "C27–C34": 1.44, "C32–C34": 1.42, "Ru1–H36": 1.71, "C2–H36": 1.38}, "bader_charge_e": 0.16, "bader_charges_e": {"Ru1": 0.56, "C2": -0.15, "C5": -0.01, "C6": 0.03, "C10": -0.03, "C12": -0.05, "C13": -0.28, "C16": 0.03, "C20": 0.03, "C24": 0.05, "C27": -0.07, "C28": -0.18, "C30": -0.11, "C32": -0.06, "C34": -0.09}, "work_function_eV": {"the_layer_alone": 5.3, "with_it": 3.81}, "wavenumbers_cm-1": "645i 38 45 53 59 79 84 91 97 115 143 171 185 204 210 220 238 254 267 274 305 324 326 352 362 383 410 422 442 488 510 552 562 565 627 693 742 751 796 805 812 841 844 855 868 884 889 911 942 964 976 997 1005 1016 1022 1045 1048 1054 1099 1115 1129 1150 1164 1185 1218 1228 1249 1286 1303 1315 1340 1353 1356 1360 1364 1374 1383 1389 1391 1423 1430 1435 1436 1443 1444 1455 1650 1782 2383 2552 2720 2840 2900 2920 2921 2936 2961 2982 2991 3001 3009 3018 3020 3037 3044 3129 3148 3168", "to_the_nearest_spectators_Å": ["H31–H(l) 2.02", "H3–H(l) 2.09", "H15–H(l) 2.43"]}}, "notes": ["Some of the clean face's values are from a cell of another width.", "The clean face's top is no saddle.", "The two faces' tops are bound in unlike ways, so their difference includes a change of path."], "doubts": ["Some of these results are doubtful; see the notes after them."], "notes_on_the_results": {"doubts": ["Past the top the new bond has formed, but the products are still joined. DFT didn't follow the rest of the way, so the barrier may be too low."]}, "run_times": ["a search for a fragment's layers with the learned potential PET-MAD (138 atoms): 2,236 s on 16 vCPUs (AMD EPYC).", "anneals by molecular dynamics, and relaxations with a learned potential, and not DFT (108 atoms): 97 s on one shared H100.", "relaxations with a learned potential, and not DFT (108 atoms): 1 s on one shared H100.", "rev-vdW-DF2 relaxation of a slab in our DFT code, 5 runs (108 atoms): 61 to 97 s each on 16 vCPUs (AMD EPYC).", "rev-vdW-DF2 single point on a slab in our DFT code, with a search for lower electronic states, 4 runs (108 to 144 atoms): 52 to 1,184 s each on 16 vCPUs (AMD EPYC).", "a search for a fragment's poses with the learned potential PET-MAD (135 atoms): 786 s on 16 vCPUs (AMD EPYC).", "a search for a step's saddles with the learned potential PET-MAD, 2 runs (136 to 144 atoms): 6,139 to 7,454 s each on 16 vCPUs (AMD EPYC).", "a search for a fragment's poses among spectators with the learned potential PET-MAD (143 atoms): 403 s on 16 vCPUs (AMD EPYC).", "rev-vdW-DF2 search for a saddle and its ends in our DFT code, with the learned potential PET-MAD choosing the steps (144 atoms): 2,770 s on 16 vCPUs (AMD EPYC).", "r²SCAN+rVV10 single point on a slab in our DFT code, with a search for lower electronic states, 2 runs (108 to 144 atoms): 416 to 653 s each on 16 vCPUs (AMD EPYC).", "optB88-vdW single point on a slab in our DFT code, with a search for lower electronic states, 2 runs (108 to 144 atoms): 87 to 235 s each on 16 vCPUs (AMD EPYC).", "RPBE single point on a slab in our DFT code, with a search for lower electronic states, 2 runs (108 to 144 atoms): 66 to 162 s each on 16 vCPUs (AMD EPYC).", "rev-vdW-DF2 force constants of an adsorbate by finite differences in our DFT code, 6 runs (144 atoms): 1,866 to 2,364 s each on 16 vCPUs (AMD EPYC)."]}